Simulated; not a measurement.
{"formula": "RbMnP", "space_group": "P4/nmm", "property": "Bader charges", "method": {"name": "r²SCAN+rVV10, with Bader's analysis of the density", "program": "our DFT code", "known_error": "In our tests on over 100 crystals, our DFT code's and VASP's mean charges of an element differed by 0.01 e in the median, and by about 0.3 e at most, in perchlorates, where our DFT code's match a calculation with all the electrons."}, "notes": ["A Bader charge is not an oxidation state: in a salt it's usually smaller, and in an alloy it also counts how the atoms share the space.", "Our own script averages the atoms' charges, and gives any maximum of the density on a bond between two like atoms of a non-metal or metalloid to those atoms.", "The remaining notes are on the crystal's structure and ground state.", "Without a U, the gap in r²SCAN+rVV10 of a compound with moments on an open d shell can be several times too narrow.", "r²SCAN+rVV10 can choose the wrong magnetic order, or give one to a crystal that really has none."], "caution": "The crystal's structure or ground state is in some doubt; see the notes after the results.", "values": {"mean_charges_e": {"Rb": 0.71, "Mn": 0.86, "P": -1.57}, "mean_basin_volumes_Å3": {"Rb": 27.7, "Mn": 13.6, "P": 30.8}}, "structure": {"origin_choice": 2, "cell": {"a": 4.233, "c": 8.051}, "sites": [["Rb", "2c", 0.25, 0.25, 0.3554], ["Mn", "2a", 0.75, 0.25, 0], ["P", "2c", 0.25, 0.25, 0.8357]], "relaxed_in": "r²SCAN+rVV10", "starting_structure": "a calculated one from the Materials Project"}, "ground_state": {"method": "r²SCAN+rVV10", "program": "our DFT code", "energy_above_hull_meV_per_atom": 0, "magnetic_order": "antiferromagnetic"}, "notes_on_the_results": {"notes": ["The remaining notes are on the crystal's structure and ground state.", "The crystal's relaxation moved far from the starting structure.", "The crystal's strongest bonds, judged by their lengths, formed layers before its relaxation, and now form a three-dimensional network."]}, "run_times": {"this_property": ["Our DFT code, r²SCAN+rVV10 single point with Bader charges (12 atoms, 243 k-points, spin-polarised): 20 s on 16 vCPUs (AMD EPYC)."]}}